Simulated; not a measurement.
{"formula": "SrCa3Pd", "space_group": "Pm-3m", "property": "relaxed structure and formation energy", "method": {"name": "r²SCAN", "program": "dft", "known_error": "On alloys and other crystals with few anions or none in our tests, it missed measured formation enthalpies by 0.05 eV per atom and volumes by 1.5% on average. Its competing phases and elements may have used any of our builds. Put on one zero, their energies agreed within 0.13 meV per atom in nine of ten, but about one magnetic run in fifty ended in another state."}, "notes": ["A learned potential took the relaxation's first steps, and DFT finished it. No distortion of lower symmetry was looked for, except any that an order of spins or orbitals brings, so the crystal may be unstable against one.", "The hull is built from a list of measured and predicted phases of these elements, in the same method. Most of those were relaxed by a learned potential and then loosely by DFT, which in a few left the potential's cell as it was.", "In our tests the cohesive energies of 22 transition metals missed by 0.4 eV per atom on average, and a compound carries its elements' errors in proportion.", "The states at the Fermi level are averaged over about 0.1 eV.", "The formation energy is relative to fcc Sr (ferromagnetic in r²SCAN, unlike the real metal; the moments lower that metal by about 8 meV per Sr atom), fcc Ca and fcc Pd (ferromagnetic in r²SCAN, unlike the real metal; the moments lower that metal by about 10 meV per Pd atom).", "Our list of phases has no other structure of this formula, so none was compared."], "caution": "Some of these results are doubtful; see the notes after them.", "structure": {"cell": {"a": 5.754}, "sites": [["Sr", "1a", 0, 0, 0], ["Ca", "3c", 0, 0.5, 0.5], ["Pd", "1b", 0.5, 0.5, 0.5]], "relaxed_in": "r²SCAN", "before_relaxation": {"source": "a calculated one from the Alexandria database", "space_group": "Pm-3m", "cell": {"a": 5.752}, "sites": [["Sr", "1a", 0, 0, 0], ["Ca", "3c", 0, 0.5, 0.5], ["Pd", "1b", 0.5, 0.5, 0.5]]}}, "values": {"formation_energy_eV_per_atom": -0.312, "energy_above_hull_meV_per_atom": 30, "cohesive_energy_eV_per_atom": 2.74, "band_gap_eV": 0.0, "states_at_fermi_level_per_eV_per_atom": 0.49, "unenhanced_sommerfeld_coefficient_mJ_per_K2_per_mol_of_atoms": 1.15, "density_g_per_cm3": 2.74, "volume_Å3_per_atom": 38.1, "magnetic_order": "ferromagnetic", "kind_of_order_is_decided_in_this_method": true, "net_moment_μB_per_formula_unit": 0.35, "dimensions_of_bonding": 3, "is_polar": false, "nearest_neighbours_Å": {"Ca–Pd": 2.88, "Sr–Ca": 4.07}, "neighbours": {"Sr": "12 Ca at 4.07 Å [cuboctahedron]", "Ca": "2 Pd at 2.88 Å (180° apart), 4 Sr at 4.07 Å and 8 Ca at 4.07 Å", "Pd": "6 Ca at 2.88 Å [octahedron]"}, "lowest_mixture_of_other_formulas": [{"formula": "Ca5Pd2", "space_group": "C2/c", "share_of_atoms": 0.7, "formation_energy_eV_per_atom": -0.484, "structure_is_from": "the Materials Project"}, {"formula": "Sr2Ca", "space_group": "P-3m1", "share_of_atoms": 0.3, "formation_energy_eV_per_atom": -0.01, "structure_is_from": "our own calculations"}], "energy_above_that_mixture_meV_per_atom": 30}, "notes_on_the_results": {"notes": ["DFT often gives a metal weak moments that the real one lacks, so this one's may not be real."]}, "run_times": {"relaxation_and_ground_state": ["The learned potential PET-MAD, first guess at the structure, which DFT may not use (5 atoms): 20 s on 4 vCPUs (AMD EPYC).", "r²SCAN single point, 6 runs: from 5 s (5 atoms, 256 k-points, light settings) to 40 s (10 atoms, 128 k-points, spin-polarised, light settings) on 4 vCPUs (AMD EPYC), summing to 1.9 min.", "r²SCAN relaxation, 2 runs (5 atoms, 4 steps): 10 s (500 k-points) and 28 s (256 k-points, spin-polarised) on 4 vCPUs (AMD EPYC).", "r²SCAN relaxation (5 atoms, 500 k-points, spin-polarised, 4 steps): 10 s on 16 vCPUs (AMD EPYC).", "r²SCAN single point with band energies (5 atoms, 500 k-points, bands at 55 k-points, spin-polarised): 35 s on 4 vCPUs (AMD EPYC).", "Together these used 17 vCPU-minutes."]}}